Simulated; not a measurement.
{"formula": "Sr2RhH5", "space_group": "I4mm", "property": "band gap", "method": {"name": "HSE06, without phonons or spin–orbit coupling, but for the values that name the coupling", "program": "dft", "known_error": "In our tests on 13 compounds of Ru, Rh or Os without moments, to which it gave under 2.3 eV, HSE06's gap was always wider than the measured one, by 0.35 eV on average."}, "notes": ["Coordinates of k are in the reciprocal axes of the conventional cell."], "structure": {"cell": {"a": 5.332, "c": 7.748}, "sites": [["Sr", "4b", 0, 0.5, 0], ["Rh", "2a", 0, 0, 0.2418], ["H", "2a", 0, 0, 0.0095], ["H", "8c", 0.2216, 0.2216, 0.2552]], "relaxed_in": "r²SCAN", "starting_structure": "a calculated one from the Materials Project"}, "values": {"band_gap_eV": 1.12, "gap_type": "indirect", "valence_top_at": "zone-boundary point k = (0.5, 0.5, 0)", "conduction_bottom_at": "zone-boundary point k = (0, 0, 1)", "least_direct_gap_eV": 1.29, "least_direct_gap_at": "zone-boundary point k = (0.5, 0.5, 0)", "band_gap_with_spin_orbit_eV": 1.12}, "ground_state": {"method": "r²SCAN", "program": "dft", "energy_above_hull_meV_per_atom": 0, "band_gap_eV": 0.76, "magnetic_order": "none"}, "notes_on_the_results": {"notes": ["Spin–orbit coupling doesn't change the gap in r²SCAN on this structure, and so is taken not to change HSE06's."]}, "run_times": {"this_property": ["HSE06 single point with band energies (8 atoms, 5×5×5 k-mesh, bands at 5 k-points): 7 s on 16 vCPUs (Intel Xeon 6975P-C).", "HSE06 single point (8 atoms, 5×5×5 k-mesh): 11 s on 16 vCPUs (Intel Xeon).", "r²SCAN+SOC single point with band energies (8 atoms, 5×5×5 k-mesh, with a search for the band edges over many further k-points): 13 s on 16 vCPUs (Intel Xeon).", "Together these used 8.3 vCPU-minutes.", "Of these, the runs added for a study of the band edges with spin–orbit coupling (methods run: r²SCAN+SOC) used 3.5 vCPU-minutes.", "A calculation may also rest on runs that weren't added for it."]}}